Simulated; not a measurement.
{"formula": "BaGe4O9", "space_group": "P321", "property": "vacancy", "of": {"defect": "Ba vacancy", "charge": 0}, "method": {"name": "r²SCAN supercell, relaxed in a fixed cell", "program": "dft", "known_error": "In 25 pure metals the vacancy's energy was 0.3 eV from the measured one on average and up to 1.1 eV off, and five vacancies other than O's in compounds with a gap were 0.2 to 1.1 eV too low; no alloy or metallic compound was checked, and of magnetic compounds only two oxides, whose O vacancies were 0.3 and 0.9 eV too high."}, "notes": ["It is in a supercell of 126 atoms that repeats every 11.6 Å.", "In the compound the chemical potential of Ba is at most its element's, and wherever it is lower, the vacancy costs less by as much.", "Only the neutral defect was calculated, though in a crystal with a gap a charged one may cost less.", "The remaining notes are on the crystal's structure and ground state.", "The gap in r²SCAN is typically 20 to 30% too narrow, by our tests."], "caution": "Some of these results are doubtful; see the notes after them.", "structure": {"cell": {"a": 11.649, "c": 4.755}, "sites": [["Ba", "3e", 0.332, 0, 0], ["Ge", "1a", 0, 0, 0], ["Ge", "2d", "1/3", "2/3", 0.1011], ["Ge", "3f", 0.821, 0, 0.5], ["Ge", "6g", 0.1498, 0.6625, 0.5916], ["O", "3f", 0.5179, 0, 0.5], ["O", "6g", 0.0636, 0.1518, 0.2352], ["O", "6g", 0.1115, 0.7868, 0.6916], ["O", "6g", 0.182, 0.5885, 0.8752], ["O", "6g", 0.2502, 0.5137, 0.3256]], "relaxed_in": "r²SCAN", "starting_structure": "a calculated one from the Materials Project"}, "values": {"formation_energy_with_its_atom_put_in_its_element_eV": 12.19, "the_same_with_no_atom_moved_eV": 12.88, "element_as": "bcc Ba (space group Im-3m)", "change_of_net_moment_muB": 2.0}, "ground_state": {"method": "r²SCAN", "program": "dft", "energy_above_hull_meV_per_atom": 0, "magnetic_order": "none"}, "notes_on_the_results": {"notes": ["Relaxing moves the nearest atoms: 10 O by 0.09 Å outwards on average.", "The crystal's gap in r²SCAN is 4.04 eV, and the vacancy leaves 2.0 empty states in it, about 0.7 eV above the valence band. Its filled levels lie up to about 0.2 eV above the valence band.", "Many real oxides, nitrides and halides trap a hole on one or two anions beside a cation's vacancy, and a functional without exact exchange tends to spread it. So such a vacancy's empty levels may lie much deeper in the gap, and nothing here shows that it is a shallow acceptor.", "A learned potential (PET-OMat) gave DFT its first guess, and found no other low minimum by pushing the atoms around this vacancy. Four further starting structures for DFT had a new bond between two of the vacancy's anions. Those gave no clearly lower form."]}, "run_times": {"this_property": ["The learned potential PET-OMat, relaxations of a supercell with a vacancy (125 atoms, 1 defect position): 2.3 min on 16 vCPUs (Intel Xeon).", "r²SCAN relaxation in a fixed cell, 11 runs (9 k-points): from 77 s (125 atoms, 5 steps) to 11 min (125 atoms, spin-polarised, 13 steps) on 16 vCPUs (AMD EPYC), summing to 62 min.", "r²SCAN single point, 25 runs: from 17 s (42 atoms, 54 k-points) to 4.5 min (125 atoms, 9 k-points, spin-polarised) on 16 vCPUs (AMD EPYC), summing to 66 min.", "Together these used 35 vCPU-hours.", "Its runs, timed or not, include those on the perfect crystal, but not any shared ones behind its element's energy."]}}